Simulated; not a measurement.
{"formula": "C16H11N4O3Re", "space_group": "P-1", "property": "relaxed structure and formation energy", "method": {"name": "r²SCAN+rVV10", "program": "dft", "known_error": "On molecular and organic crystals with hydrogen in our tests, none with a Hubbard U, it put 14 formation energies 0.1 eV per atom below their measured enthalpies, and made volumes 5% too small, on average. Its competing phases and elements may have used any of our builds. Put on one zero, their energies agreed within 0.13 meV per atom in nine of ten, but about one magnetic run in fifty ended in another state."}, "notes": ["The values with spin–orbit coupling rest on a further run, with no atom moved. All the others leave it out.", "The hull is built from a list of measured and predicted phases of these elements, in the same method. Most of those were relaxed by a learned potential and then loosely by DFT, which in a few left the potential's cell as it was.", "In our tests the cohesive energies of 22 transition metals missed by 0.4 eV per atom on average, and a compound carries its elements' errors in proportion.", "The formation energy leaves out zero-point energy, which matters with so much hydrogen.", "The cohesive energy is relative to free atoms, and not to free molecules.", "An organic compound can lie far above the hull and still keep, since its bonds change only over high barriers.", "The groups are judged by their atoms' distances, and leave out bonds to metals.", "A label such as C1 counts that element's sites, in the structure's order.", "The formation energy is relative to hcp Re, graphite, O₂ molecules, N₂ molecules and H₂ molecules.", "Our list of phases has no other structure of this formula, so none was compared."], "caution": "Some of these results are doubtful; see the notes after them.", "values": {"formation_energy_eV_per_atom": -0.163, "energy_above_hull_meV_per_atom": 215, "cohesive_energy_eV_per_atom": 5.44, "band_gap_eV": 1.95, "gap_is_direct": true, "least_direct_gap_eV": 1.95, "density_g_per_cm3": 2.24, "volume_Å3_per_atom": 10.45, "magnetic_order": "none", "formation_energy_with_spin_orbit_eV_per_atom": -0.16, "band_gap_with_spin_orbit_eV": 1.94, "least_direct_gap_with_spin_orbit_eV": 1.94, "covalent_groups_of_non_metals_per_formula_unit": {"CO": 3, "C10H8N2": 1, "C3H3N2": 1}, "dimensions_of_bonding": 0, "is_polar": false, "nearest_neighbours_Å": {"C–H": 1.08, "C–O": 1.16, "C–N": 1.33, "Re–C": 1.91}, "neighbours": {"Re": "3 C (2 at 1.91 and 1 at 1.92 Å) and 3 N (1 at 2.16 and 2 at 2.17 Å) [ReC₃N₃ octahedron, angles 75 to 100°]", "C1, C4 and C9": "1 O at 1.16 Å and 1 Re at 1.91 to 1.92 Å (O–C–Re 176 to 179°)", "C2 and C7": "1 N at 1.36 Å and 2 C at 1.39 to 1.46 Å", "C3, C8, C10, C11, C15 and C16": "1 H at 1.08 to 1.09 Å and 2 C at 1.38 to 1.39 Å (C–C–C 119 to 120°)", "C5": "1 H at 1.08 Å and 2 N at 1.33 and 1.35 Å (N–C–N 114°)", "C6, C12, C13 and C14": "1 H at 1.08 Å, 1 N at 1.34 to 1.38 Å and 1 C at 1.38 Å (N–C–C 108 to 123°)", "O1, O2 and O3": "1 C at 1.16 Å", "N1, N2 and N4": "2 C at 1.34 to 1.37 Å (105 to 119° apart) and 1 Re at 2.16 to 2.17 Å", "N3": "2 C at 1.33 and 1.38 Å (104° apart)", "H1, H2, H3, H4, H5, H6, H7, H8, H9, H10 and H11": "1 C at 1.08 to 1.09 Å"}, "lowest_mixture_of_other_formulas": [{"formula": "NH4CH2O2N", "space_group": "Ibam", "share_of_atoms": 0.471, "formation_energy_eV_per_atom": -0.731, "structure_is_from": "the Materials Project"}, {"formula": "C", "share_of_atoms": 0.393}, {"formula": "NH3", "space_group": "P2_13", "share_of_atoms": 0.057, "formation_energy_eV_per_atom": -0.365, "structure_is_from": "the Materials Project"}, {"formula": "Re2C", "space_group": "P6_3/mmc", "share_of_atoms": 0.043, "formation_energy_eV_per_atom": -0.104, "structure_is_from": "the Materials Project"}, {"formula": "C3H6N6", "space_group": "P2_1/c", "share_of_atoms": 0.036, "formation_energy_eV_per_atom": -0.23}], "energy_above_that_mixture_meV_per_atom": 215}, "structure": {"cell": {"a": 7.726, "b": 7.76, "c": 12.419, "alpha": 90.67, "beta": 100.36, "gamma": 92.07}, "sites": [["Re", "2i", 0.0945, 0.3161, 0.3423], ["C", "2i", 0.02, 0.779, 0.5454], ["C", "2i", 0.0266, 1, 0.1915], ["C", "2i", 0.0579, 0.117, 0.8884], ["C", "2i", 0.0632, 0.4989, 0.6804], ["C", "2i", 0.1477, 0.4485, 0.1094], ["C", "2i", 0.2068, 0.8163, 0.8458], ["C", "2i", 0.2055, 0.9802, 0.2522], ["C", "2i", 0.2193, 0.0782, 0.9502], ["C", "2i", 0.2437, 0.455, 0.4519], ["C", "2i", 0.2929, 0.9232, 0.9298], ["C", "2i", 0.3135, 0.8515, 0.2274], ["C", "2i", 0.4013, 0.43, 0.2147], ["C", "2i", 0.4244, 0.4861, 0.1134], ["C", "2i", 0.4325, 0.1, 0.3826], ["C", "2i", 0.4527, 0.023, 0.6395], ["C", "2i", 0.4867, 0.8503, 0.2818], ["O", "2i", 0.0886, 0.8343, 0.4769], ["O", "2i", 0.1584, 0.3872, 0.7012], ["O", "2i", 0.3312, 0.5395, 0.5194], ["N", "2i", 0.051, 0.8532, 0.7857], ["N", "2i", 0.2239, 0.406, 0.2119], ["N", "2i", 0.2629, 0.4979, 0.0465], ["N", "2i", 0.2652, 0.1028, 0.3301], ["H", "2i", 0.0026, 0.7636, 0.0964], ["H", "2i", 0.0062, 0.4423, 0.0824], ["H", "2i", 0.2624, 0.6963, 0.8268], ["H", "2i", 0.2835, 0.1686, 1.0135], ["H", "2i", 0.2649, 0.755, 0.1646], ["H", "2i", 0.3184, 0.0183, 0.5951], ["H", "2i", 0.4146, 0.8815, 0.9779], ["H", "2i", 0.4276, 0.2478, 0.7378], ["H", "2i", 0.4537, 0.4804, 0.914], ["H", "2i", 0.475, 0.2014, 0.4432], ["H", "2i", 0.4965, 0.4109, 0.2882]], "relaxed_in": "r²SCAN+rVV10", "before_relaxation": {"source": "a measured one from the Crystallography Open Database", "space_group": "P-1", "cell": {"a": 7.78, "b": 7.94, "c": 12.646, "alpha": 91.41, "beta": 100.55, "gamma": 91.31}, "sites": [["Re", "2i", 0.099, 0.3143, 0.3372], ["C", "2i", 0.0141, 0.7771, 0.5513], ["C", "2i", 0.0315, 0.9991, 0.192], ["C", "2i", 0.0521, 0.1185, 0.8843], ["C", "2i", 0.0602, 0.505, 0.6814], ["C", "2i", 0.1503, 0.4471, 0.1093], ["C", "2i", 0.1999, 0.8206, 0.8468], ["C", "2i", 0.2113, 0.9785, 0.254], ["C", "2i", 0.2122, 0.0845, 0.9441], ["C", "2i", 0.2442, 0.4536, 0.4468], ["C", "2i", 0.2858, 0.9303, 0.9265], ["C", "2i", 0.3167, 0.848, 0.2338], ["C", "2i", 0.4024, 0.4241, 0.2118], ["C", "2i", 0.4234, 0.481, 0.1144], ["C", "2i", 0.4382, 0.0998, 0.3807], ["C", "2i", 0.4525, 0.026, 0.637], ["C", "2i", 0.4868, 0.8441, 0.2895], ["O", "2i", 0.0799, 0.8303, 0.4845], ["O", "2i", 0.1566, 0.3946, 0.6981], ["O", "2i", 0.3275, 0.5382, 0.5132], ["N", "2i", 0.0443, 0.8543, 0.7877], ["N", "2i", 0.2249, 0.4014, 0.2094], ["N", "2i", 0.2625, 0.4972, 0.0479], ["N", "2i", 0.2701, 0.1038, 0.3277], ["H", "2i", 0.0004, 0.7798, 0.1052], ["H", "2i", 0.0299, 0.4437, 0.0853], ["H", "2i", 0.2521, 0.7199, 0.8336], ["H", "2i", 0.2703, 0.1624, 0.9952], ["H", "2i", 0.2734, 0.7635, 0.1831], ["H", "2i", 0.3377, 0.0244, 0.5998], ["H", "2i", 0.3918, 0.9015, 0.9682], ["H", "2i", 0.4411, 0.2437, 0.7221], ["H", "2i", 0.4693, 0.4945, 0.905], ["H", "2i", 0.4804, 0.1856, 0.4307], ["H", "2i", 0.4914, 0.404, 0.2697]]}}, "measured": ["Measured at an unlisted temperature: a = 7.780 Å, b = 7.940 Å, c = 12.646 Å, α = 91.41°, β = 100.55° and γ = 91.31° (Inorganic Chemistry, 2010; COD 4316810). The relaxed volume is 4.6% smaller. In the measured cell, the relaxed fractional coordinates put every atom but H within 0.14 Å of its measured place, and every H within 0.26 Å. A measured place of H is often rough, above all where it was found with X-rays, which hardly see H and put it too near the atom that it is bonded to."], "notes_on_the_results": {"notes": ["DFT reaches this structure both by itself and after a learned potential has taken the relaxation's first steps. No distortion of lower symmetry was looked for, except any that an order of spins or orbitals brings, so the crystal may be unstable against one.", "The strongest bonds, judged by their lengths, form separate ReC₁₆O₃N₄H₁₁ groups, and the shortest contact between those is H–H at 2.14 Å. Between atoms other than H it is O–O at 2.82 Å.", "No moments survive from a start with parallel spins.", "The band gap is direct, at the zone-boundary point k = (0, 0.5, −0.5). Here k is in the reciprocal axes of the conventional cell.", "In our tests on crystals of molecules, so narrow a gap in r²SCAN+rVV10 was typically 25 to 40% narrower than HSE06's."]}, "run_times": {"relaxation_and_ground_state": ["The learned potential PET-MAD, first guess at the structure, which DFT may not use (70 atoms): 45 s on 4 vCPUs (Intel Xeon).", "r²SCAN+rVV10 single point, 3 runs (70 atoms, 12 k-points): from 15 s to 40 s (spin-polarised) on 16 vCPUs (Intel Xeon), summing to 86 s.", "r²SCAN+rVV10 relaxation, 4 runs (70 atoms): from 20 s (12 k-points, 2 steps) to 81 s (12 k-points, 14 steps) on 16 vCPUs, summing to 2.5 min.", "r²SCAN+rVV10 single point with band energies, 2 runs (70 atoms, 12 k-points): 19 s (bands at 7 k-points) and 47 s (bands at 65 k-points) on 16 vCPUs (Intel Xeon).", "r²SCAN+rVV10+SOC single point with band energies (70 atoms, 12 k-points, bands at 13 k-points): 43 s on 16 vCPUs (Intel Xeon).", "Together these used 96 vCPU-minutes."]}}